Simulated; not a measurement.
{"formula": "Ru(Se2O5)(SeO4)", "space_group": "Cc", "property": "band gap and magnetic moments under pressure", "method": {"name": "r²SCAN, from cells of slightly less and more volume with the shape and atoms relaxed, at 0 K", "program": "dft", "known_error": "In our tests of r²SCAN on nine mostly stiff crystals without moments, the gap's dE/d ln V was on average 1.0 eV from the measured one and its dE/dP 7 meV per GPa, though a soft crystal's error per GPa can be many times that, and those tests say nothing of a magnet's slopes."}, "notes": ["The remaining notes are on the crystal's structure and ground state.", "r²SCAN can choose the wrong magnetic order, or give one to a crystal that really has none."], "caution": "Some of these results are doubtful; see the notes after them.", "values": {"gap_slope_with_pressure_meV_per_GPa": 1.5, "gap_slope_with_log_volume_eV": -0.05, "least_direct_gap_slope_with_log_volume_eV": -0.06, "log_moment_slope_with_log_volume": 0.06, "hydrostatic_bulk_modulus_GPa": 35.6}, "structure": {"cell": {"a": 14.026, "b": 7.686, "c": 9.25, "beta": 127.96}, "sites": [["Ru", "4a", 0, 0.2456, 0], ["Se", "4a", 0.0804, 0.4683, 0.7998], ["Se", "4a", 0.2495, 0.0023, 0.2541], ["Se", "4a", 0.376, 0.4812, 0.6397], ["O", "4a", 0.0639, 0.4674, 0.9675], ["O", "4a", 0.0675, 0.3136, 0.2575], ["O", "4a", 0.1508, 0.144, 0.0795], ["O", "4a", 0.1828, 0.0954, 0.8213], ["O", "4a", 0.2391, 0.4431, 0.9259], ["O", "4a", 0.316, 0.1076, 0.6923], ["O", "4a", 0.3494, 0.1479, 0.4229], ["O", "4a", 0.4243, 0.3188, 0.2375], ["O", "4a", 0.4449, 0.4748, 0.5396]], "relaxed_in": "r²SCAN", "starting_structure": "a calculated one from the Alexandria database"}, "ground_state": {"method": "r²SCAN", "program": "dft", "energy_above_hull_meV_per_atom": 60, "band_gap_eV": 0.68, "magnetic_order": "antiferromagnetic"}, "notes_on_the_results": {"notes": ["With 2% less and more volume (steps of 0.02 in ln V), and the shape and atoms relaxed, in the same magnetic order, the pressure changes by +0.73 and −0.69 GPa, which is a bulk modulus of 35.6 GPa. Each 1% of volume changes a by 0.14%, b by 0.54% and c by 0.20%, and the angles too.", "The r²SCAN gap changes by +1 meV when squeezed and by −1 meV when stretched, so dE/d ln V is −0.05 eV and dE/dP is 1.5 meV per GPa.", "The least direct gap changes by +1 meV when squeezed and by −1 meV when stretched, so its dE/d ln V is −0.06 eV and its dE/dP is 1.7 meV per GPa.", "The integral of the spin density's size, which is 0.16 μB per atom, changes by −0.11% when squeezed and by +0.12% when stretched, so d ln m/d ln V is 0.06.", "A slope of under 1 eV in the volume is within the method's error, so even its sign is unsure.", "The remaining notes are on the crystal's structure and ground state.", "Without a U, the gap in r²SCAN of a compound with moments on an open d shell can be several times too narrow.", "The ground state leaves out spin–orbit coupling, which is strong on Ru, and can change or remove the moments, and with them the order and any gap."]}, "run_times": {"this_property": ["r²SCAN relaxation in a fixed cell, 7 runs (26 atoms, 96 k-points, spin-polarised): from 3.4 min (4 steps) to 7.8 min (7 steps) on 16 vCPUs (Intel Xeon), summing to 46 min.", "r²SCAN single point with band energies, 3 runs (26 atoms, 96 k-points, spin-polarised): from 1.7 min (bands at 77 k-points) to 2.2 min (bands at 49 k-points) on 16 vCPUs (Intel Xeon), summing to 5.9 min.", "Together these used 14 vCPU-hours."]}}